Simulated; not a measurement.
{"formula": "HoNbO4", "space_group": "C2/c", "property": "electric field gradients and quadrupole couplings", "method": {"name": "r²SCAN", "program": "our DFT code", "known_error": "In our tests on 74 crystals, 83 quadrupole couplings of various elements lay typically 10% from the measured ones, and within 25% four times in five, though small ones can be far off."}, "notes": ["The gradients are for atoms at rest. Vzz is the tensor's principal value of largest size. A coupling is the size of eQVzz/h, for the isotope's tabulated quadrupole moment Q (Stone, IAEA, INDC(NDS)-0833, 2021). A site's number counts its element's sites in the structure's order.", "Any hyperfine field from the 4f moments of Ho is left out.", "The remaining notes are on the crystal's structure and ground state.", "Ho is calculated as trivalent, with its 4f electrons held in the core, so their moment and levels are left out. Its PAW file is pslibrary's, regenerated with an added f projector that was set by agreement with VASP.", "The gap in r²SCAN is usually too narrow, but the 4f levels that are left out, above all Pr's and Tb's, can really lie inside a wide gap, and make the real one narrower still."], "caution": "Some of these results are doubtful; see the notes after them.", "values": {"sites": {"Ho": {"Vzz_1e21_V_per_m2": null}, "Nb": {"Vzz_1e21_V_per_m2": -9.85, "asymmetry": 0.53, "Vzz_axis": "at 64° to its shortest bond (to O)", "isotope": "93Nb", "quadrupole_coupling_size_MHz": 76.2, "highest_NQR_line_MHz": 12.4}, "O1": {"Vzz_1e21_V_per_m2": -1.06, "asymmetry": 0.91, "isotope": "17O", "quadrupole_coupling_size_MHz": 0.656, "highest_NQR_line_MHz": 0.176}, "O2": {"Vzz_1e21_V_per_m2": -2.07, "asymmetry": 0.67, "isotope": "17O", "quadrupole_coupling_size_MHz": 1.28, "highest_NQR_line_MHz": 0.359}}}, "structure": {"cell": {"a": 7.057, "b": 10.915, "c": 5.078, "beta": 131.96}, "sites": [["Ho", "4e", 0, 0.1283, 0.25], ["Nb", "4e", 0, 0.6088, 0.25], ["O", "8f", 0.162, 0.2888, 0.662], ["O", "8f", 0.2484, 0.4677, 0.2034]], "relaxed_in": "r²SCAN", "starting_structure": "a calculated one from the Materials Project"}, "ground_state": {"method": "r²SCAN", "program": "our DFT code", "energy_above_hull_meV_per_atom": 0, "magnetic_order_without_4f_moments": "none"}, "notes_on_the_results": {"notes": ["In 10²¹ V/m², Vzz comes out as +5.75 (asymmetry 0.35) at Ho. That isn't given as a value, since the 4f electrons are frozen as a round shell, which leaves out their own gradient.", "By Löwdin's projections, Nb's d orbitals hold 3.07 electrons, and dxy + dx²−y² − (dxz + dyz)/2 − dz² is −0.07, with z along the axis of Vzz. These counts move charge from anions to cations, so they compare only between sites with like neighbours, and to about 0.03 electron. A positive imbalance makes Vzz more positive, but uneven p orbitals, which aren't counted, often outweigh it.", "Where the asymmetry is near 1, Vzz's sign and axis say little."]}, "run_times": {"this_property": ["Our DFT code, r²SCAN single point with electric field gradients (12 atoms, 288 k-points): 17 s on 4 vCPUs (AMD EPYC).", "Our DFT code, r²SCAN single point (12 atoms, 288 k-points): 24 s on 4 vCPUs (AMD EPYC).", "Together these used 2.7 vCPU-minutes."]}}